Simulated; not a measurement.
{"formula": "CuRhGeS4", "space_group": "Imma", "property": "band gap under pressure", "method": {"name": "r²SCAN, from cells of slightly less and more volume with the shape and atoms relaxed, at 0 K", "program": "dft", "known_error": "In our tests of r²SCAN on nine mostly stiff crystals without moments, the gap's dE/d ln V was on average 1.0 eV from the measured one and its dE/dP 7 meV per GPa, though a soft crystal's error per GPa can be many times that."}, "notes": ["The remaining notes are on the crystal's structure and ground state.", "r²SCAN puts Cu's and Ag's filled d levels too high, so such a compound's gap is typically 0.6 to 1.1 eV too narrow, and can close."], "caution": "Some of these results are doubtful; see the notes after them.", "structure": {"cell": {"a": 6.99, "b": 7.059, "c": 9.795}, "sites": [["Cu", "4e", 0, 0.25, 0.6199], ["Rh", "4a", 0, 0, 0], ["Ge", "4c", 0.25, 0.25, 0.25], ["S", "8h", 0, 0.0109, 0.2413], ["S", "8i", 0.2271, 0.25, 0.0079]], "relaxed_in": "r²SCAN", "starting_structure": "a calculated one from the Alexandria database"}, "values": {"gap_slope_with_pressure_meV_per_GPa": 6.9, "gap_slope_with_log_volume_eV": -0.73, "least_direct_gap_slope_with_log_volume_eV": -0.99, "hydrostatic_bulk_modulus_GPa": 106}, "ground_state": {"method": "r²SCAN", "program": "dft", "energy_above_hull_meV_per_atom": 0, "band_gap_eV": 0.66, "magnetic_order": "none"}, "notes_on_the_results": {"notes": ["With 2% less and more volume (steps of 0.02 in ln V), and the shape and atoms relaxed, the pressure changes by +2.23 and −2.02 GPa, which is a bulk modulus of 106 GPa. Each 1% of volume changes a by 0.35%, b by 0.32% and c by 0.34%.", "The r²SCAN gap changes by +15 meV when squeezed and by −15 meV when stretched, so dE/d ln V is −0.73 eV and dE/dP is 6.9 meV per GPa.", "The least direct gap changes by +20 meV when squeezed and by −20 meV when stretched, so its dE/d ln V is −0.99 eV and its dE/dP is 9.3 meV per GPa.", "A slope of under 1 eV in the volume is within the method's error, so even its sign is unsure."]}, "run_times": {"this_property": ["r²SCAN relaxation in a fixed cell, 6 runs (14 atoms, 180 k-points): from 8 s (2 steps) to 24 s (5 steps) on 16 vCPUs (AMD EPYC), summing to 86 s.", "r²SCAN single point with band energies, 3 runs (14 atoms): from 15 s to 18 s (both of those: 5×5×5 k-mesh, bands at 40 k-points) on 4 vCPUs (AMD EPYC), summing to 49 s.", "Together these used 26 vCPU-minutes."]}}